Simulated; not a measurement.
{"formula": "In4Te3", "space_group": "Pnnm", "property": "Seebeck coefficient against doping and temperature", "of": {"carriers": "holes"}, "method": {"name": "Boltzmann equation at a constant relaxation time, on HSE06's bands with spin–orbit coupling, as our own script fitted them to its levels and r²SCAN's", "program": "The DFT code and BoltzTraP2 26.3.1", "known_error": "In our tests on 16 doped crystals with gaps under 1 eV in r²SCAN, it missed 66 measured coefficients by 20 μV/K in the median, and nine in ten by under 70. Our checks add no k-points between the lines that a note describes, so a value can occasionally be off by several times what they show, above all where many bands cross near an edge, as in a supercell."}, "notes": ["The undoped values hang on the gap, and the coefficient above all on the assumption that electrons and holes have the same relaxation time. At 300 K they hold only for a perfect crystal, since a real one's defects can outnumber so few carriers.", "Each mass is that of one parabolic band with as many holes and the same conductivity or Seebeck coefficient. Those are of the holes alone, and count the undoped crystal's own among them.", "The values without an axis are for grains of all orientations side by side.", "While one sign of carrier conducts, the coefficient depends on how the relaxation time changes with energy, and not on its length. The second set of values has scattering in proportion to the density of states, which in doped crystals missed measurements by more, nearly always falling short, and sometimes had the wrong sign.", "Doping only moves the Fermi level in the static crystal's bands, which is crude at 10²¹ per cm³. Phonon drag and polarons are left out, and whether the crystal can be so doped or so heated isn't calculated."], "caution": "The crystal's structure or ground state is in some doubt; see the notes after the results.", "values": {"net_doping_per_cm3": [1e+18, 1e+19, 1e+20, 1e+21], "seebeck_coefficient_microvolt_per_K": {"300 K": [332, 145, 59, 6], "600 K": [394, 241, 113, 38], "900 K": [5, 283, 163, 68]}, "seebeck_coefficient_with_scattering_by_density_of_states_microvolt_per_K": {"300 K": [294, 104, -27, -28], "600 K": [308, 168, 4, -30], "900 K": [-39, 183, 48, -31]}, "seebeck_coefficient_by_axis_microvolt_per_K": {"a": {"300 K": [338, 151, 68, 34], "600 K": [360, 257, 130, 69], "900 K": [-206, 257, 188, 93]}, "b": {"300 K": [326, 138, 37, null], "600 K": [391, 218, 77, null], "900 K": [98, 261, 119, null]}, "c": {"300 K": [350, 167, 90, 12], "600 K": [427, 290, 157, 43], "900 K": [53, 339, 208, 77]}}, "conductivity_over_relaxation_time_1e18_per_ohm_m_s": {"300 K": [0.13, 1.2, 7.7, 23], "600 K": [0.11, 0.99, 6.7, 23], "900 K": [0.3, 0.76, 5.4, 23]}, "conductivity_over_relaxation_time_by_axis_1e18_per_ohm_m_s": {"a": {"300 K": [0.052, 0.52, 3.9, 16], "600 K": [0.05, 0.44, 3.4, 17], "900 K": [0.24, 0.39, 2.9, 17]}, "b": {"300 K": [0.27, 2.5, 12, null], "600 K": [0.21, 1.8, 10, null], "900 K": [0.41, 1.2, 7.5, null]}, "c": {"300 K": [0.066, 0.69, 7.2, 40], "600 K": [0.073, 0.69, 6.7, 38], "900 K": [0.25, 0.66, 5.8, 36]}}, "undoped_seebeck_coefficient_microvolt_per_K": {"300 K": -101, "600 K": -81, "900 K": -112}, "undoped_seebeck_coefficient_with_scattering_by_density_of_states_microvolt_per_K": {"300 K": -374, "600 K": -187, "900 K": -112}, "undoped_seebeck_coefficient_by_axis_microvolt_per_K": {"a": {"300 K": -477, "600 K": -317, "900 K": -298}, "b": {"300 K": 267, "600 K": 102, "900 K": -9}, "c": {"300 K": -388, "600 K": -148, "900 K": -68}}, "undoped_conductivity_over_relaxation_time_1e18_per_ohm_m_s": {"300 K": 0.00022, "600 K": 0.038, "900 K": 0.31}, "undoped_conductivity_over_relaxation_time_by_axis_1e18_per_ohm_m_s": {"a": {"300 K": 0.00017, "600 K": 0.031, "900 K": 0.27}, "b": {"300 K": 0.00031, "600 K": 0.052, "900 K": 0.39}, "c": {"300 K": 0.00018, "600 K": 0.031, "900 K": 0.26}}, "undoped_carriers_of_each_sign_per_cm3": {"300 K": 720000000000000.0, "600 K": 1.5e+17, "900 K": 1.7e+18}, "fermi_level_below_the_valence_band_top_eV": {"300 K": [-0.04, 0.04, 0.21, 0.45], "600 K": [-0.13, -0.01, 0.17, 0.43], "900 K": [-0.21, -0.09, 0.12, 0.41]}, "conductivity_mass_in_electron_masses": {"300 K": [0.22, 0.23, 0.37, 1.2], "600 K": [0.27, 0.28, 0.42, 1.2], "900 K": [0.38, 0.4, 0.52, 1.2]}, "seebeck_mass_in_electron_masses": {"300 K": [0.28, 0.27, 0.43, null], "600 K": [0.31, 0.32, 0.45, 0.63], "900 K": [null, 0.4, 0.5, 0.77]}, "highest_power_factor_over_relaxation_time_1e10_W_per_m_K2_s": {"300 K": 3.9, "600 K": 8.9, "900 K": 15}, "doping_at_that_power_factor_per_cm3": {"300 K": 2e+20, "600 K": 2e+20, "900 K": 2e+20}, "seebeck_coefficient_at_that_power_factor_microvolt_per_K": {"300 K": 55, "600 K": 96, "900 K": 134}, "with_a_coefficient_of_at_least_100_microvolt_per_K": {"highest_power_factor_over_relaxation_time_1e10_W_per_m_K2_s": {"300 K": 2.6, "600 K": 8.9}, "doping_at_that_power_factor_per_cm3": {"300 K": 9e+18, "600 K": 1e+20}, "seebeck_coefficient_at_that_power_factor_microvolt_per_K": {"300 K": 153, "600 K": 101}}, "gap_of_these_bands_eV": 0.44}, "structure": {"cell": {"a": 12.838, "b": 15.713, "c": 4.454}, "sites": [["In", "4g", 0.0257, 0.1852, 0], ["In", "4g", 0.1063, 0.4292, 0], ["In", "4g", 0.1456, 0.0375, 0], ["In", "4g", 0.1554, 0.7145, 0], ["Te", "4g", 0.3525, 0.4241, 0], ["Te", "4g", 0.3598, 0.0961, 0], ["Te", "4g", 0.3628, 0.7758, 0]], "relaxed_in": "r²SCAN+rVV10", "starting_structure": "a measured one from the Crystallography Open Database"}, "ground_state": {"method": "r²SCAN+rVV10", "program": "dft", "energy_above_hull_meV_per_atom": 0, "magnetic_order": "none"}, "notes_on_the_results": {"notes": ["The bands are r²SCAN's, corrected by a fit to HSE06's own levels at 34 k-points. Near the edges the fit misses a point that is left out of it by about 5 meV, on average.", "The bands have a gap of 0.44 eV, against a gap of 0.31 eV in r²SCAN with spin–orbit coupling.", "The sums count the calculated bands' states within 1.2 eV of the band edges, with BoltzTraP2's limit on the Fermi function's argument (fd._FD_XMAX) set to 60. For the second set, our script finds the mean squared velocity at each energy in bins of 0.005 meV, on up to eight randomly shifted k-meshes.", "BoltzTraP2 interpolated the bands from 674 k-points that symmetry leaves distinct, and misses further points near the edges by about 3 meV. The crystal's lattice planes lie up to 15.7 Å apart, so each k-point near a band edge was put on a line of 16 across the zone, at right angles to those planes. As a check, the sums were repeated with lines of half as many, and with a Fourier series that is smoother from one line to the next, each time with other random shifts. That changes the given tables of Seebeck coefficients and conductivities by 4% or less, with a coefficient's size taken as at least 86 μV/K and at most 500. Any that it changes by over 5%, or doesn't give, is null, as is an axis's coefficient wherever its conductivity is. So is any mass or power factor that rests on one, or itself changes by over 10%, or whose best doping isn't settled. A Seebeck mass is also null where the coefficient is under 10 μV/K in size.", "The undoped crystal's own electrons and holes change the coefficient by 10 μV/K or more up to 10¹⁸ per cm³ at 600 K and up to 10¹⁹ at 900 K, and the second set's often at heavier doping and lower temperature too. Those values hang on the gap, and on giving electrons and holes the same relaxation time.", "The highest power factor is sought among the dopings of 10¹⁷ to 10²¹ per cm³ that give the coefficient the carriers' own sign, and leave the Fermi level within 0.5 eV of the gap. At 300 and 600 K its coefficient is under 100 μV/K in size, so the carriers' own conduction of heat would leave a poor thermoelectric.", "The remaining notes are on the crystal's structure and ground state.", "The ground state's band edges weren't searched for again with spin–orbit coupling, so its gap with that may be too wide.", "In r²SCAN+rVV10, a gap as narrow as this crystal's is often half the real one, or less."]}, "run_times": {"this_property": ["r²SCAN single point, 2 runs (28 atoms): 38 s (12 k-points) and 64 s (60 k-points) on 4 vCPUs (Intel Xeon 6975P-C).", "r²SCAN single point with band energies (28 atoms, 24 k-points, bands at 66 k-points): 4 s on one H100 GPU.", "r²SCAN single point with band energies (28 atoms, 24 k-points, bands at 4 k-points): 34 s on 4 vCPUs (Intel Xeon 6975P-C).", "r²SCAN+SOC single point with band energies, 23 runs (28 atoms, 24 k-points): from 54 s (bands at 4 k-points) to 9.3 min (bands at 40 k-points) on 16 vCPUs, summing to 82 min.", "Gaussian-process model of a hybrid's correction to the bands, 3 runs: 2 s each on 4 vCPUs (AMD EPYC), summing to 6 s.", "HSE06+SOC single point with band energies, 5 runs (28 atoms, 6 k-points, bands at 6 k-points, light settings): 6.5 to 24 min each on 32 vCPUs, summing to 72 min.", "BoltzTraP2, band interpolation and Boltzmann transport, 3 runs (28 atoms, 16 bands): from 16 s to 25 s (both of those: 674 irreducible k-points) on 4 vCPUs (AMD EPYC), summing to 61 s.", "Together these used 61 vCPU-hours and 4 s of an H100."]}}